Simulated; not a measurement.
{"formula": "NaBaP", "space_group": "P-62m", "property": "phonon spectrum", "method": {"name": "harmonic phonons by finite displacements in r²SCAN+rVV10", "program": "The DFT code for the forces and phonopy 4.13 for the interpolation, with our own scripts for the force constants and sums", "known_error": "In our tests of r²SCAN on insulators without moments, the highest optical frequency at Γ, without any longitudinal shift, was typically 1.3% from the measured one (91 crystals) and the entropy at 298 K 1.2% (62), with nine in ten within about 6 and 4%, but one soft polar mode was 30% too low."}, "notes": ["The force constants are from frozen waves at 6 distinct wavevectors, on a superlattice that is at least 15 Å across.", "The LO–TO splitting is from Born charges and ε∞ found by perturbation theory with r²SCAN.", "The optical frequencies at Γ are without the shift of the longitudinal modes.", "The sums over the modes are given whether or not the crystal survives to each temperature, and leave out anharmonicity and thermal expansion.", "An instability between the calculated wavevectors could be missed, as could a weak one to a uniform strain.", "The Debye temperature is that of a Debye spectrum with the same mean frequency, and can lie far from the usual one, which rests on the sound waves.", "The dispersion's lines are in the reciprocal axes of the conventional cell, and run from Γ up to the wave that doubles the primitive cell. A point with * is interpolated, which is least sure for the lowest branches, and can make a real mode imaginary. At ζ = 0 the longitudinal modes have their shift for that direction.", "The remaining notes are on the crystal's structure and ground state.", "The gap in r²SCAN+rVV10 is typically 20 to 30% too narrow, by our tests."], "values": {"has_imaginary_modes": false, "highest_frequency_cm-1": 262, "optical_frequencies_at_gamma_cm-1": [70, 70, 74, 84, 84, 99, 130, 130, 138, 155, 156, 162, 162, 167, 167, 170, 170, 174, 188, 188, 198, 201, 215, 215], "highest_longitudinal_frequency_at_gamma_cm-1": 262, "frequencies_at_zone_boundary_cm-1": {"M": [47, 55, 57, 58, 63, 68, 82, 83, 105, 122, 129, 131, 135, 151, 158, 159, 167, 169, 172, 174, 184, 185, 189, 200, 225, 241, 242], "L": [59, 67, 71, 73, 74, 77, 80, 82, 89, 131, 138, 150, 158, 159, 160, 163, 174, 180, 181, 182, 185, 188, 189, 197, 212, 216, 226], "A": [65, 65, 71, 71, 76, 76, 76, 101, 108, 130, 130, 142, 158, 158, 168, 168, 172, 176, 177, 177, 180, 186, 186, 188, 188, 222, 249]}, "dispersion_cm-1": {"(ζ, 0, 0)": {"ζ = 0": [0, 0, 0, 70, 70, 74, 84, 84, 99, 130, 135, 138, 155, 156, 162, 162, 167, 169, 170, 175, 184, 188, 198, 201, 215, 215, 254], "ζ = 1/4*": [28, 32, 47, 66, 67, 69, 76, 89, 102, 129, 130, 134, 144, 156, 158, 161, 166, 170, 174, 176, 178, 185, 195, 201, 221, 226, 251], "ζ = 1/2": [47, 55, 57, 58, 63, 68, 82, 83, 105, 122, 129, 131, 135, 151, 158, 159, 167, 169, 172, 174, 184, 185, 189, 200, 225, 241, 242]}, "(ζ, ζ, 0)": {"ζ = 0": [0, 0, 0, 70, 70, 74, 84, 84, 99, 130, 135, 138, 155, 156, 162, 162, 167, 169, 170, 175, 184, 188, 198, 201, 215, 215, 254], "ζ = 1/3*": [51, 51, 55, 60, 60, 62, 94, 94, 94, 125, 125, 130, 130, 158, 158, 161, 161, 170, 170, 171, 184, 187, 187, 200, 235, 235, 240], "ζ = 1/2": [47, 55, 57, 58, 63, 68, 82, 83, 105, 122, 129, 131, 135, 151, 158, 159, 167, 169, 172, 174, 184, 185, 189, 200, 225, 241, 242]}, "(0, 0, ζ)": {"ζ = 0": [0, 0, 0, 70, 70, 74, 84, 84, 99, 130, 130, 139, 156, 162, 162, 167, 167, 170, 170, 175, 188, 188, 188, 198, 215, 215, 262], "ζ = 1/4": [45, 45, 70, 70, 74, 76, 80, 80, 100, 127, 127, 149, 156, 164, 164, 171, 171, 174, 174, 178, 186, 186, 193, 201, 201, 203, 258], "ζ = 1/2": [65, 65, 71, 71, 76, 76, 76, 101, 108, 130, 130, 142, 158, 158, 168, 168, 172, 176, 177, 177, 180, 186, 186, 188, 188, 222, 249]}}, "density_of_states": {"bin_width_cm-1": 20, "percent_of_modes": [0, 1, 5, 17, 8, 1, 10, 8, 20, 15, 7, 4, 2, 0]}, "mean_frequency_cm-1": 141, "mean_frequency_by_element_cm-1": {"Na": 159, "Ba": 82, "P": 183}, "debye_temperature_of_the_mean_frequency_K": 271, "widest_gap_cm-1": 14, "branch_groups": [{"branches": 9, "range_cm-1": [0, 108], "kinetic_energy_percent": {"Ba": 89}}, {"branches": 18, "range_cm-1": [122, 262], "kinetic_energy_percent": {"P": 48, "Na": 46}}], "zero_point_energy_meV_per_atom": 26.2, "vibrational_free_energy_meV_per_atom": {"50 K": 25, "100 K": 21, "200 K": -2, "298 K": -36, "600 K": -183, "1000 K": -437}, "vibrational_entropy_J_per_K_mol_atoms": {"50 K": 4.7, "100 K": 14.0, "200 K": 28.2, "298 K": 37.6, "600 K": 54.6, "1000 K": 67.2}, "isochoric_heat_capacity_J_per_K_mol_atoms": {"50 K": 8.9, "100 K": 17.6, "200 K": 22.7, "298 K": 23.9, "600 K": 24.7, "1000 K": 24.8}, "isochoric_specific_heat_at_298_K_J_per_g_K": 0.374, "mean_on_site_force_constant_N_per_m": {"Na": 36, "Ba": 63, "P": 64}, "rms_displacement_along_one_axis_at_298_K_Å": {"Na": 0.134, "Ba": 0.108, "P": 0.104}, "rms_displacement_along_one_axis_at_0_K_Å": {"Na": 0.071, "Ba": 0.041, "P": 0.057}, "rms_displacement_by_axis_at_298_K_Å": {"Na": {"c": 0.128, "perpendicular to c": 0.137}, "Ba": {"c": 0.107, "perpendicular to c": 0.108}, "P": {"c": 0.099, "perpendicular to c": 0.106}}}, "structure": {"cell": {"a": 7.902, "c": 4.67}, "sites": [["Na", "3f", 0.2417, 0, 0], ["Ba", "3g", 0.5859, 0, 0.5], ["P", "1b", 0, 0, 0.5], ["P", "2c", "1/3", "2/3", 0]], "relaxed_in": "r²SCAN+rVV10", "starting_structure": "a measured one from the Crystallography Open Database"}, "ground_state": {"method": "r²SCAN+rVV10", "program": "dft", "energy_above_hull_meV_per_atom": 0, "magnetic_order": "none"}, "notes_on_the_results": {"notes": ["The zone's boundary is listed only where a wave doubles the cell. The softest mode there has 88% of its kinetic energy on Ba, and moves the atoms mostly perpendicular to c. Ba moves furthest."]}, "run_times": {"this_property": ["r²SCAN+rVV10 single point (9 atoms, 128 k-points): 12 s on 4 vCPUs (AMD EPYC).", "r²SCAN+rVV10 single point, 39 runs: from 7 s (9 atoms, 128 k-points) to 41 s (36 atoms, 32 k-points) on 16 vCPUs (AMD EPYC), summing to 13 min.", "r²SCAN DFPT permittivity and Born charges with their ground state (9 atoms, 112 k-points, further k-points of its own for the field's response): 29 s on 16 vCPUs (AMD EPYC).", "phonopy, phonon spectrum and thermal properties from given force constants (9 atoms): 2 s on 4 vCPUs (AMD EPYC).", "phonopy, phonon density of states from given force constants (9 atoms): 2 s on 4 vCPUs (AMD EPYC).", "phonopy, phonon dispersion from given force constants (9 atoms): 2 s on 4 vCPUs (AMD EPYC).", "Together these used 3.5 vCPU-hours."]}}